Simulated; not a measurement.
{"formula": "InVO4", "space_group": "Cmcm", "property": "relaxed structure and ground state", "method": {"name": "vdW-DF-cx", "program": "VASP 6.6.1", "in_general": "The crystal is relaxed with density functional theory in VASP, a plane-wave PAW code, using vdW-DF-cx, a nonlocal van der Waals functional, with spin. DFT starts from a learned potential's guess (PET-MAD or PET-OMat) where that lies near the starting structure, and from the starting structure too where the guess goes far. A few collinear magnetic orders are tried wherever a moment survives, and the relaxation keeps the starting symmetry unless such an order lowers it. All this is at 0 K, for perfectly ordered crystals, without zero-point energy, spin–orbit coupling or a Hubbard U. VASP gives the energies, forces and stresses, and our own optimiser moves the atoms and the cell, with the stress corrected for the finite cutoff."}, "values": {"volume_Å3_per_atom": 13.54, "density_g_per_cm3": 4.7, "formation_energy_eV_per_atom": -2.121, "band_gap_eV": 3.07, "least_direct_gap_eV": 3.07, "magnetic_order": "none"}, "structure": {"cell": {"a": 5.768, "b": 8.497, "c": 6.63}, "sites": [["In", "4a", 0, 0, 0], ["V", "4c", 0, 0.362, 0.25], ["O", "8f", 0, 0.2503, 0.0435], ["O", "8g", 0.2435, 0.9782, 0.25]], "relaxed_in": "vdW-DF-cx", "starting_structure": "a measured one from the Crystallography Open Database", "before_relaxation": {"space_group": "Cmcm", "cell": {"a": 5.765, "b": 8.542, "c": 6.592}, "sites": [["In", "4a", 0, 0, 0], ["V", "4c", 0, 0.3626, 0.25], ["O", "8f", 0, 0.2503, 0.0434], ["O", "8g", 0.2407, 0.9787, 0.25]]}}, "measured": ["Measured at an unlisted temperature: a = 5.765 Å, b = 8.542 Å and c = 6.592 Å (Touboul and Tolédano, Acta Crystallographica B 36, 240, 1980; COD 2106117). The relaxed volume is 0.1% larger. In the measured cell, the relaxed fractional coordinates put every atom within 0.02 Å of its measured place."], "notes_on_the_results": {"notes": ["Relaxed InVO₄: space group Cmcm, 12 atoms in the primitive cell, 13.54 Å³ per atom, 4.70 g/cm³", "Neighbours: In has 6 O (2 at 2.15 and 4 at 2.18 Å) [InO₆ octahedron, angles 80 to 100°]. V has 4 O (2 at 1.67 and 2 at 1.78 Å) [VO₄ tetrahedron]. O1 has 1 V at 1.67 Å and 1 In at 2.15 Å (V–O–In 132°). O2 has 1 V at 1.78 Å and 2 In at 2.18 Å. The shortest In–In distance is 3.32 Å and In–V 3.49 Å.", "Formation energy: −2.121 eV per atom, from tetragonal In (space group I4/mmm), bcc V (space group Im-3m) and O₂ molecules.", "Magnetism: no moments survive from a start with parallel spins.", "Band gap (vdW-DF-cx): 3.07 eV, direct, at the zone-boundary point k = (0, 1, 0). Here k is in the reciprocal axes of the conventional cell."]}, "run_times": {"this_calculation": ["VASP, vdW-DF-cx single point, 2 runs (12 atoms): 76 s (32 k-points, spin-polarised, light settings) and 1.8 min (144 k-points) on 16 vCPUs (Intel Xeon).", "The learned potential PET-OMat, finite-difference Hessian to precondition DFT's relaxation (12 atoms): 12 s on 4 vCPUs (Intel Xeon).", "VASP, vdW-DF-cx relaxation (12 atoms, 32 k-points, 4 steps): 3.2 min on 16 vCPUs (Intel Xeon).", "VASP, vdW-DF-cx single point with band energies (12 atoms, 60 k-points, bands at 83 k-points): 3.2 min on 16 vCPUs (AMD EPYC).", "Together these used 2.5 vCPU-hours."]}}